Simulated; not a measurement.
{"formula": "Ba4Mn2O7", "space_group": "Cmce", "property": "band gap and magnetic moments under pressure", "method": {"name": "r²SCAN+U (U = 1.7 eV on Mn), from cells of slightly less and more volume with the shape and atoms relaxed, at 0 K", "program": "dft", "known_error": "In our tests of r²SCAN on nine mostly stiff crystals without moments, the gap's dE/d ln V was on average 1.0 eV from the measured one and its dE/dP 7 meV per GPa, though a soft crystal's error per GPa can be many times that, and those tests say nothing of a magnet's slopes."}, "notes": ["The remaining notes are on the crystal's structure and ground state.", "In our tests on oxides, the gap in r²SCAN with a U missed measured ones by 0.5 eV on average, and was about as often too wide as too narrow.", "r²SCAN+U can choose the wrong magnetic order, or give one to a crystal that really has none."], "caution": "Some of these results are doubtful; see the notes after them.", "structure": {"cell": {"a": 13.134, "b": 5.714, "c": 11.303}, "sites": [["Ba", "16g", 0.1457, 0.2384, 0.1271], ["Mn", "8f", 0, 0.2398, 0.8714], ["O", "4a", 0, 0, 0], ["O", "8f", 0, 0.0011, 0.2672], ["O", "16g", 0.148, 0.2354, 0.384]], "relaxed_in": "r²SCAN+U (U = 1.7 eV on Mn)", "starting_structure": "a guess, made by putting other elements into another crystal's structure, and relaxing or resizing it with learned potentials"}, "values": {"gap_slope_with_pressure_meV_per_GPa": 3.2, "gap_slope_with_log_volume_eV": -0.31, "least_direct_gap_slope_with_log_volume_eV": -0.28, "log_moment_slope_with_log_volume": 0.2, "hydrostatic_bulk_modulus_GPa": 94.5}, "ground_state": {"method": "r²SCAN+U", "program": "dft", "energy_above_hull_meV_per_atom": 0, "band_gap_eV": 2.27, "magnetic_order": "antiferromagnetic"}, "notes_on_the_results": {"notes": ["With 2% less and more volume (steps of 0.02 in ln V), and the shape and atoms relaxed, in the same magnetic order, the pressure changes by +1.98 and −1.80 GPa, which is a bulk modulus of 94.5 GPa. Each 1% of volume changes a by 0.29%, b by 0.37% and c by 0.33%.", "The r²SCAN+U gap changes by +5 meV when squeezed and by −7 meV when stretched, so dE/d ln V is −0.31 eV and dE/dP is 3.2 meV per GPa.", "The least direct gap changes by +4 meV when squeezed and by −7 meV when stretched, so its dE/d ln V is −0.28 eV and its dE/dP is 3.0 meV per GPa.", "The integral of the spin density's size, which is 0.65 μB per atom, changes by −0.40% when squeezed and by +0.40% when stretched, so d ln m/d ln V is 0.20.", "A slope of under 1 eV in the volume is within the method's error, so even its sign is unsure."]}, "run_times": {"this_property": ["r²SCAN+U relaxation in a fixed cell, 6 runs (26 atoms, 120 k-points, spin-polarised): from 41 s (1 step) to 1.9 min (5 steps) on 16 vCPUs (AMD EPYC), summing to 8.0 min.", "r²SCAN+U single point with band energies, 3 runs (26 atoms, 120 k-points, bands at 26 k-points, spin-polarised): 37 to 46 s each on 16 vCPUs (AMD EPYC), summing to 2.1 min.", "Together these used 2.7 vCPU-hours."]}}